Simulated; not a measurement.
{"formula": "Ca2Ni4Ge3As", "space_group": "P4mm", "property": "optical response and colour of a metal", "method": {"name": "r²SCAN", "program": "dft", "known_error": "In our tests on 21 metals, its reflectance near 633 nm missed the measured one by 4 percentage points in the median, but by 19 to 28 in copper, TiN and AuAl₂, and in an earlier test by 38 in VN."}, "notes": ["The spectrum is that of independent particles, without local fields or spin–orbit coupling. The free electrons' damping isn't calculated, but taken as 0.1 eV. The transitions between bands are smeared by 0.1 eV, and their lifetimes, which would smooth peaks and dips, are left out.", "A reflectance is a flat surface's at normal incidence, and the colour is that of its mirror reflection in daylight. They and ε are means over polarisations. The film is free-standing and has that mean ε, and the sunlight is AM1.5G. The sphere is far smaller than the wavelength, and a value for a range is a mean over photon energy. The dip is the lowest clear local minimum from 390 to 750 nm, and its place is only rough.", "The lowest plasmon is taken as the first energy at which ε₁ rises through zero with an ε₂ under 2, or under 5 if that zero is sharp. The strongest peak of energy loss can lie far higher. Over 8 eV ε₁ often grazes zero, so the plasmon can be many eV wide, and another zero could have counted. Its energy hasn't been tested against measurement."], "values": {"unscreened_plasma_energy_of_free_electrons_eV": 4.76, "least_unscreened_plasma_energy_over_polarisations_eV": 4.7, "polarisation_of_plasmon_and_onset": "none, as they are those of the mean ε", "lowest_plasmon_eV": 16.18, "interband_onset_eV": null, "reflectance_percent": {"450 nm": 45, "550 nm": 37, "633 nm": 38, "650 nm": 40}, "permittivity_at_633_nm": {"ε1": 0.58, "ε2": 8.8}, "dip_in_reflectance": {"wavelength_nm": 580, "reflectance_percent": 37}, "interband_ε2": {"0.5 eV": 45, "0.75 eV": 26, "1 eV": 15, "1.25 eV": 12, "1.5 eV": 10, "2 eV": 8.6, "3 eV": 11, "5 eV": 6.8}, "colour_CIELAB": {"L*": 68, "a*": 4, "b*": -8, "C*": 9}, "sunlight_absorbed_by_an_opaque_piece_percent": 44, "daylight_through_a_10_nm_film_percent": 42, "width_of_hyperbolic_range_eV": 0.0, "absorption_of_a_small_sphere_in_water_um2_per_um3": {"400 to 700 nm": 20, "700 to 1350 nm": 9.8}, "mean_interband_ε2_from_800_to_2500_nm": 20}, "structure": {"cell": {"a": 4.052, "c": 9.949}, "sites": [["Ca", "1a", 0, 0, 0], ["Ca", "1b", 0.5, 0.5, 0.4983], ["Ni", "2c", 0.5, 0, 0.2482], ["Ni", "2c", 0.5, 0, 0.7494], ["Ge", "1a", 0, 0, 0.3683], ["Ge", "1a", 0, 0, 0.6312], ["Ge", "1b", 0.5, 0.5, 0.8649], ["As", "1b", 0.5, 0.5, 0.1295]], "relaxed_in": "r²SCAN", "starting_structure": "a calculated one, made by putting other elements into a structure from the Materials Project or the Crystallography Open Database and relaxing it with the learned potential PET-OMat"}, "ground_state": {"method": "r²SCAN", "program": "dft", "energy_above_hull_meV_per_atom": 13, "magnetic_order": "none"}, "notes_on_the_results": {"notes": ["The free electrons' plasma energy is 4.76 eV (4.8 across c and 4.7 along c). The mean ε₁ first rises through zero at 1.91 eV, but with an ε₂ of 8.6 that is too damped to count as a plasmon. The lowest zero that is sharp, or has little loss, is the plasmon at 16.18 eV.", "Up to 8 eV, the mean ε₂ of the transitions between bands has a local peak of 13 at 2.7 eV. It is already over 1 at 0.3 eV, the lowest energy that is looked at, so no onset is given. A clear window, in which it stays under 1 just above the plasmon, is looked for only where the plasmon lies under 5 eV.", "At 633 nm, depending on the polarisation, it reflects 41% across c and 33% along c, a contrast of 8 points.", "Between 0.5 and 5 eV, a small sphere of it in water absorbs with its most prominent peak at 1.80 eV, where its cross-section for each volume is 26 μm² per μm³ and ε is −3.1 + 4.4i for the polarisation that absorbs most. By 5 eV that cross-section has risen further, to 48. The sphere's plasmon needs ε₁ near −3.5 and a small ε₂.", "From 5.72 eV to 7.11 eV, ε₁ is negative for one polarisation and positive for another, and that is the widest of several such stretches. But to count as hyperbolic it has to be larger in size than ε₂ in both, and no such range is 0.05 eV wide. Within that stretch it comes nearest at 6.81 eV, where ε is 0.88 + 6.3i across c and −1.0 + 7.4i along c."]}, "run_times": {"this_property": ["r²SCAN single point with independent-particle optics (10 atoms, 384 k-points, 192-point k-mesh for the optics, 158 bands, k·p interpolation between the k-points): 2.3 min on 4 vCPUs (AMD EPYC)."]}}